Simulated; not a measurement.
{"material": "monolayer SnS on NbS₂", "family": "contacts to monolayer semiconductors", "design": {"channel": "SnS", "contact": "NbS2", "face": null}, "system": "monolayer SnS on NbS₂", "channel": "SnS", "contact": "NbS₂", "contact_structure": "2H", "contact_face": "(0001)", "method": "One unstrained sheet on a slab of the contact, relaxed in r²SCAN+rVV10 by our DFT code, with 0.1 eV of Gaussian smearing, from a structure that the learned potential PET-MAD had chosen and relaxed. The free sheet's HSE06 band edges, with spin–orbit shifts from r²SCAN in VASP, are placed by the electrostatic potential at the sheet's innermost atoms. The values are the cells' weighted mean.", "check_against_measurements": {"summary": "Against published spectra of 18 monolayers on clean conductors (such as those of Bruix et al.), hole barriers were 0.20 eV off (root mean square, and 0.64 at worst), and the change from one channel to another 0.13 eV off, while three monolayer transistors' electron barriers (Xing et al. and Liu et al.) were 0.16 to 0.63 eV under the calculated ones. The change from one contact to another is much less sure: in those spectra it was 0.23 eV off, no better than predicting no change (0.20), and in devices, mostly of thicker flakes that were calculated as one sheet, it was 0.34 eV off against 0.42, a gain that rests on one laboratory's series, with only 5 of 14 large calculated changes measured at half their size or more. One more measured contact gave no result, as its relaxation didn't settle. A later comparison, with one spectrum each of MoSSe, WSSe, PtTe₂, phosphorene, arsenene and PbI₂ (such as that of Sakano et al.), was worse: their hole barriers were 0.38 eV off (0.73 for phosphorene), and a change of channel 0.41 eV, against 0.73 for predicting none. Beyond those, only the dichalcogenides of Mo and W, PtSe₂, InSe and GaSe were compared. The other properties, the metallic compounds and most of the other contacts weren't.", "properties": {"electron barrier": {"bar": "missed, with an error of 0.23 eV in a change of contact in spectra, against 0.20 for predicting no change, though it met the bar in devices and, over all the spectra, for a change of channel", "least_change_taken_as_resolved": "0.45 eV"}, "hole barrier": {"bar": "missed, with an error of 0.23 eV in a change of contact in spectra, against 0.20 for predicting no change, though it met the bar in devices and, over all the spectra, for a change of channel", "least_change_taken_as_resolved": "0.45 eV"}}, "failed": {"a barrier's change between two contacts, against spectra": "an error in a change of 0.23 eV, against a bar of 0.40 and 0.20 for predicting no change, though it beat that against devices"}}, "limits": "This is an ideal, clean and static contact to an undoped sheet, unlike a metal that is evaporated straight onto one. The free sheet's edges are moved rigidly, which leaves out the contact's screening of the gap and the mixing of their states. Barriers read from transistors can be far lower. Only pure Fe, Co and Ni have spin, and no charge density wave is looked for, though a contact's free top layer can relax into one. The sheet can shift one thin slab's work function by up to about 0.3 eV.", "definitions": "The electron barrier is the sheet's conduction edge less the Fermi level, and the hole barrier the Fermi level less its valence edge. The spacing is between the two facing planes of atoms. The work of separation parts the two without letting either relax.", "free_sheet": {"structure": "puckered", "lattice_A": [3.959, 4.351], "ionisation_energy_eV": 5.134, "electron_affinity_eV": 2.996}, "values": {"electron_barrier_eV": 1.894, "hole_barrier_eV": 0.244, "work_function_of_slab_underside_eV": 6.278, "vacuum_level_change_on_adding_sheet_eV": -1.292, "rigid_work_of_separation_J_per_m2": 0.483, "spacing_between_outer_planes_A": 2.848}, "cells": [{"contact_thickness": "2 layers", "contact_strains": [0.0213, -0.0173], "area_A2": 155.03, "weight": 1, "values": {"electron_barrier_eV": 1.894, "hole_barrier_eV": 0.244, "work_function_of_slab_underside_eV": 6.278, "vacuum_level_change_on_adding_sheet_eV": -1.292, "rigid_work_of_separation_J_per_m2": 0.483, "spacing_between_outer_planes_A": 2.848}, "largest_force_eV_per_A": 0.01, "structure_from_learned_potential": {"cell_A": [[-11.878, 0.0, 0.0], [-3.959, -13.052, 0.0], [0.0, 0.0, 29.116]], "symbols": ["Sn", "Sn", "S", "S", "Sn", "Sn", "S", "S", "Sn", "Sn", "S", "S", "Sn", "Sn", "S", "S", "Sn", "Sn", "S", "S", "Sn", "Sn", "S", "S", "Sn", "Sn", "S", "S", "Sn", "Sn", "S", "S", "Sn", "Sn", "S", "S", "S", "S", "S", "S", "S", "S", "S", "S", "S", "S", "S", "S", "S", "S", "S", "S", "Nb", "Nb", "Nb", "Nb", "Nb", "Nb", "Nb", "Nb", "Nb", "Nb", "Nb", "Nb", "Nb", "Nb", "Nb", "Nb", "S", "S", "S", "S", "S", "S", "S", "S", "S", "S", "S", "S", "S", "S", "S", "S", "S", "S", "S", "S", "S", "S", "S", "S", "S", "S", "S", "S", "S", "S", "S", "S", "Nb", "Nb", "Nb", "Nb", "Nb", "Nb", "Nb", "Nb", "Nb", "Nb", "Nb", "Nb", "Nb", "Nb", "Nb", "Nb", "S", "S", "S", "S", "S", "S", "S", "S", "S", "S", "S", "S", "S", "S", "S", "S"], "positions_A": [[-24.134, -19.712, 19.137], [-22.158, -17.499, 22.116], [-24.134, -19.246, 21.743], [-22.153, -17.129, 19.584], [-24.126, -15.344, 19.174], [-22.149, -13.148, 22.101], [-24.128, -14.887, 21.768], [-22.144, -12.728, 19.571], [-20.16, -19.669, 19.193], [-18.189, -17.489, 22.112], [-20.165, -19.236, 21.793], [-18.177, -17.092, 19.581], [-20.185, -15.383, 19.122], [-18.203, -13.157, 22.112], [-20.178, -14.9, 21.725], [-18.199, -12.771, 19.582], [-20.159, -10.98, 19.187], [-18.188, -8.794, 22.103], [-20.165, -10.534, 21.783], [-18.178, -8.378, 19.573], [-16.213, -19.722, 19.147], [-14.238, -17.502, 22.097], [-16.215, -19.242, 21.74], [-14.235, -17.085, 19.568], [-16.207, -15.323, 19.182], [-14.232, -13.135, 22.113], [-16.207, -14.888, 21.786], [-14.215, -12.762, 19.579], [-16.221, -11.038, 19.126], [-14.242, -8.806, 22.102], [-16.217, -10.547, 21.723], [-14.238, -8.403, 19.572], [-12.25, -10.988, 19.162], [-10.275, -8.788, 22.114], [-12.251, -10.54, 21.767], [-10.262, -8.423, 19.58], [-9.734, -2.418, 16.294], [-6.516, -1.62, 16.305], [-3.303, -0.796, 16.292], [-0.091, 0.033, 16.307], [-10.72, -5.699, 16.296], [-7.515, -4.869, 16.294], [-4.291, -4.046, 16.305], [-1.063, -3.235, 16.287], [-11.724, -8.942, 16.301], [-8.492, -8.126, 16.299], [-5.274, -7.311, 16.286], [-2.064, -6.502, 16.299], [-12.695, -12.208, 16.292], [-9.484, -11.388, 16.291], [-6.27, -10.586, 16.306], [-3.052, -9.774, 16.291], [-9.335, -4.328, 14.741], [-6.119, -3.51, 14.742], [-2.904, -2.69, 14.74], [-11.56, -1.866, 14.742], [-10.327, -7.589, 14.741], [-7.11, -6.765, 14.738], [-3.886, -5.948, 14.742], [-12.546, -5.148, 14.745], [-11.315, -10.84, 14.74], [-8.091, -10.032, 14.744], [-4.878, -9.228, 14.746], [-13.543, -8.405, 14.74], [-8.338, -1.065, 14.745], [-5.128, -0.253, 14.748], [-5.872, -12.482, 14.742], [-14.535, -11.666, 14.74], [-9.732, -2.426, 13.195], [-6.515, -1.614, 13.194], [-3.305, -0.795, 13.19], [-0.087, 0.024, 13.192], [-10.725, -5.694, 13.19], [-7.511, -4.872, 13.188], [-4.291, -4.055, 13.194], [-1.069, -3.242, 13.198], [-11.718, -8.951, 13.189], [-8.496, -8.135, 13.195], [-5.276, -7.321, 13.198], [-2.061, -6.506, 13.194], [-12.701, -12.214, 13.197], [-9.484, -11.4, 13.199], [-6.269, -10.586, 13.195], [-3.056, -9.772, 13.19], [-7.836, -2.991, 10.11], [-4.619, -2.175, 10.11], [-1.402, -1.36, 10.11], [-10.063, -0.544, 10.11], [-8.826, -6.254, 10.11], [-5.609, -5.438, 10.11], [-2.392, -4.622, 10.11], [-11.053, -3.807, 10.11], [-9.816, -9.517, 10.11], [-6.599, -8.701, 10.11], [-3.382, -7.886, 10.11], [-12.043, -7.07, 10.11], [-10.806, -12.78, 10.11], [-7.589, -11.964, 10.11], [-4.372, -11.148, 10.11], [-13.033, -10.333, 10.11], [-9.238, -4.351, 8.561], [-6.022, -3.535, 8.561], [-2.804, -2.719, 8.561], [-11.466, -1.903, 8.561], [-10.228, -7.614, 8.561], [-7.011, -6.798, 8.561], [-3.794, -5.982, 8.561], [-12.455, -5.166, 8.561], [-11.218, -10.877, 8.561], [-8.001, -10.061, 8.561], [-4.784, -9.245, 8.561], [-13.445, -8.429, 8.561], [-8.249, -1.088, 8.561], [-5.032, -0.272, 8.561], [-5.774, -12.508, 8.561], [-14.435, -11.692, 8.561], [-7.836, -2.991, 7.0], [-4.619, -2.175, 7.0], [-1.402, -1.36, 7.0], [-10.063, -0.544, 7.0], [-8.826, -6.254, 7.0], [-5.609, -5.438, 7.0], [-2.392, -4.622, 7.0], [-11.053, -3.807, 7.0], [-9.816, -9.517, 7.0], [-6.599, -8.701, 7.0], [-3.382, -7.886, 7.0], [-12.043, -7.07, 7.0], [-10.806, -12.78, 7.0], [-7.589, -11.964, 7.0], [-4.372, -11.148, 7.0], [-13.033, -10.333, 7.0]]}, "structure_after_dft": {"cell_A": [[-11.878, 0.0, 0.0], [-3.959, -13.052, 0.0], [0.0, 0.0, 29.116]], "symbols": ["Sn", "Sn", "S", "S", "Sn", "Sn", "S", "S", "Sn", "Sn", "S", "S", "Sn", "Sn", "S", "S", "Sn", "Sn", "S", "S", "Sn", "Sn", "S", "S", "Sn", "Sn", "S", "S", "Sn", "Sn", "S", "S", "Sn", "Sn", "S", "S", "S", "S", "S", "S", "S", "S", "S", "S", "S", "S", "S", "S", "S", "S", "S", "S", "Nb", "Nb", "Nb", "Nb", "Nb", "Nb", "Nb", "Nb", "Nb", "Nb", "Nb", "Nb", "Nb", "Nb", "Nb", "Nb", "S", "S", "S", "S", "S", "S", "S", "S", "S", "S", "S", "S", "S", "S", "S", "S", "S", "S", "S", "S", "S", "S", "S", "S", "S", "S", "S", "S", "S", "S", "S", "S", "Nb", "Nb", "Nb", "Nb", "Nb", "Nb", "Nb", "Nb", "Nb", "Nb", "Nb", "Nb", "Nb", "Nb", "Nb", "Nb", "S", "S", "S", "S", "S", "S", "S", "S", "S", "S", "S", "S", "S", "S", "S", "S"], "positions_A": [[-24.141, -19.705, 19.06], [-22.143, -17.504, 22.073], [-24.116, -19.247, 21.656], [-22.146, -17.109, 19.526], [-24.114, -15.326, 19.109], [-22.129, -13.138, 22.026], [-24.116, -14.871, 21.691], [-22.132, -12.716, 19.485], [-20.144, -19.639, 19.122], [-18.177, -17.477, 22.042], [-20.153, -19.232, 21.723], [-18.165, -17.083, 19.493], [-20.185, -15.386, 19.043], [-18.184, -13.16, 22.064], [-20.16, -14.892, 21.629], [-18.188, -12.75, 19.521], [-20.146, -10.949, 19.122], [-18.172, -8.778, 22.025], [-20.154, -10.523, 21.715], [-18.169, -8.368, 19.48], [-16.207, -19.712, 19.083], [-14.214, -17.498, 22.038], [-16.201, -19.223, 21.657], [-14.217, -17.073, 19.498], [-16.192, -15.295, 19.111], [-14.22, -13.133, 22.063], [-16.194, -14.89, 21.716], [-14.208, -12.747, 19.513], [-16.218, -11.039, 19.053], [-14.221, -8.806, 22.051], [-16.202, -10.531, 21.628], [-14.224, -8.383, 19.51], [-12.249, -10.968, 19.088], [-10.263, -8.792, 22.075], [-12.236, -10.544, 21.692], [-10.26, -8.406, 19.525], [-9.752, -2.423, 16.238], [-6.52, -1.623, 16.243], [-3.303, -0.804, 16.242], [-0.089, 0.023, 16.252], [-10.722, -5.706, 16.241], [-7.516, -4.877, 16.246], [-4.288, -4.057, 16.248], [-1.064, -3.254, 16.227], [-11.724, -8.952, 16.25], [-8.488, -8.142, 16.239], [-5.279, -7.329, 16.227], [-2.08, -6.504, 16.242], [-12.692, -12.226, 16.232], [-9.497, -11.4, 16.232], [-6.28, -10.589, 16.244], [-3.051, -9.783, 16.24], [-9.33, -4.331, 14.684], [-6.121, -3.53, 14.68], [-2.899, -2.693, 14.677], [-11.572, -1.869, 14.669], [-10.331, -7.606, 14.68], [-7.105, -6.763, 14.673], [-3.903, -5.956, 14.67], [-12.554, -5.16, 14.68], [-11.319, -10.838, 14.67], [-8.107, -10.046, 14.673], [-4.878, -9.235, 14.682], [-13.539, -8.413, 14.68], [-8.352, -1.08, 14.678], [-5.122, -0.256, 14.684], [-5.871, -12.499, 14.679], [-14.535, -11.677, 14.68], [-9.736, -2.435, 13.138], [-6.51, -1.62, 13.144], [-3.296, -0.8, 13.134], [-0.081, 0.026, 13.13], [-10.714, -5.698, 13.142], [-7.507, -4.874, 13.131], [-4.284, -4.054, 13.136], [-1.065, -3.255, 13.141], [-11.714, -8.949, 13.128], [-8.488, -8.137, 13.142], [-5.275, -7.335, 13.138], [-2.064, -6.512, 13.138], [-12.695, -12.223, 13.143], [-9.486, -11.411, 13.138], [-6.267, -10.592, 13.141], [-3.044, -9.776, 13.138], [-7.836, -2.991, 10.225], [-4.619, -2.175, 10.225], [-1.402, -1.36, 10.225], [-10.063, -0.544, 10.225], [-8.826, -6.254, 10.225], [-5.609, -5.438, 10.225], [-2.392, -4.622, 10.225], [-11.053, -3.807, 10.225], [-9.816, -9.517, 10.225], [-6.599, -8.701, 10.225], [-3.382, -7.886, 10.225], [-12.043, -7.07, 10.225], [-10.806, -12.78, 10.225], [-7.589, -11.964, 10.225], [-4.372, -11.148, 10.225], [-13.033, -10.333, 10.225], [-9.238, -4.351, 8.679], [-6.022, -3.535, 8.679], [-2.804, -2.719, 8.679], [-11.466, -1.903, 8.679], [-10.228, -7.614, 8.679], [-7.011, -6.798, 8.679], [-3.794, -5.982, 8.679], [-12.455, -5.166, 8.679], [-11.218, -10.877, 8.679], [-8.001, -10.061, 8.679], [-4.784, -9.245, 8.679], [-13.445, -8.429, 8.679], [-8.249, -1.088, 8.679], [-5.032, -0.272, 8.679], [-5.774, -12.508, 8.679], [-14.435, -11.692, 8.679], [-7.836, -2.991, 7.121], [-4.619, -2.175, 7.121], [-1.402, -1.36, 7.121], [-10.063, -0.544, 7.121], [-8.826, -6.254, 7.121], [-5.609, -5.438, 7.121], [-2.392, -4.622, 7.121], [-11.053, -3.807, 7.121], [-9.816, -9.517, 7.121], [-6.599, -8.701, 7.121], [-3.382, -7.886, 7.121], [-12.043, -7.07, 7.121], [-10.806, -12.78, 7.121], [-7.589, -11.964, 7.121], [-4.372, -11.148, 7.121], [-13.033, -10.333, 7.121]]}}], "notes_on_the_results": {"notes": ["in the slab's own method the sheet's valence edge lies at −0.06 eV from the Fermi level, so with 0.1 eV of smearing holes enter that band and hold the Fermi level there; the hole barrier uses HSE06's edge with its spin–orbit shift, which lies at −0.19 eV from that one"]}, "run_times": ["starting structure from the learned potential PET-MAD (132 atoms): 46 s on 16 vCPUs (AMD EPYC).", "r²SCAN+rVV10 relaxation in our DFT code (132 atoms): 373 s on 60 vCPUs (AMD EPYC).", "r²SCAN+rVV10 single point in our DFT code (132 atoms): 140 s on 60 vCPUs (AMD EPYC).", "r²SCAN+rVV10 single points on the whole and its two parts in our DFT code (132 atoms): 142 s on 60 vCPUs (AMD EPYC)."]}